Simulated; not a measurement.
{"formula": "Y2Cu2O2TeSe", "space_group": "P4mm", "property": "refractive index and optical absorption", "method": {"name": "r²SCAN by independent particles, moved to HSE06's gap, without excitons, local fields, phonons or spin–orbit coupling", "program": "dft", "known_error": "In our tests on 54 crystals with direct gaps over 1.2 eV, it missed the refractive index measured below the gap by 3% on average, while Abbe numbers were about a quarter too high, and absorption near the edge was often only half the measured."}, "notes": ["If p, d or f levels of Te form a band edge, spin–orbit coupling mixes them, which can shrink the spread between polarisations.", "The onsets share the error of HSE06's gap. In our tests on 80 compounds of Cu or Ag, HSE06 missed the measured gap by 0.35 eV on average, and was usually too narrow.", "The remaining notes are on the crystal's structure and ground state.", "r²SCAN puts Cu's and Ag's filled d levels too high, so such a compound's gap is typically 0.6 to 1.1 eV too narrow, and can close.", "With spin–orbit coupling a gap in r²SCAN is usually too narrow, so it needn't be nearer the real one than the gap without."], "caution": "Some of these results are doubtful; see the notes after them.", "values": {"refractive_index_at_long_wavelengths": 2.71, "electronic_permittivity": 7.34, "refractive_index_at_589_nm": 2.98, "refractive_index_at_589_nm_by_polarisation": {"across c": 3.03, "along c": 2.87}, "birefringence_at_long_wavelengths": 0.064, "birefringence_at_589_nm": 0.158, "abbe_number": null, "onset_of_direct_absorption_at_1_per_μm_eV": 2.23, "onset_above_band_gap_eV": 0.19, "onset_of_direct_absorption_at_10_per_μm_eV": 3.36, "direct_absorption_at_589_nm_per_μm": 0.57, "efficiency_of_an_ideal_solar_cell_0.5_μm_thick_by_direct_absorption_percent": 16.5}, "structure": {"cell": {"a": 3.929, "c": 9.057}, "sites": [["Y", "1a", 0, 0, 0], ["Y", "1b", 0.5, 0.5, 0.241], ["Cu", "2c", 0.5, 0, 0.6492], ["O", "2c", 0.5, 0, 0.1207], ["Te", "1a", 0, 0, 0.4505], ["Se", "1b", 0.5, 0.5, 0.8176]], "relaxed_in": "r²SCAN", "starting_structure": "a calculated one from the Open Quantum Materials Database"}, "ground_state": {"method": "r²SCAN", "program": "dft", "energy_above_hull_meV_per_atom": 67, "magnetic_order": "none"}, "notes_on_the_results": {"notes": ["Every transition is moved up by 0.48 eV, which makes the least direct gap 2.05 eV, as in HSE06. That is also its band gap, to within 0.02 eV.", "The transition across r²SCAN's least direct gap, at Γ, is allowed: its Kane energy 2|p|²/m is 1.14 eV, as a mean over polarisations (1.7 across c and 0.00 along c). That is summed over the 2 transitions within about 0.03 eV of the lowest.", "Some polarisation reaches 1 per μm at 2.13 eV, and at 3.01 eV all of them do, a spread of 0.89 eV. By axis, it is first reached at 2.13 eV across c and 3.01 eV along c.", "Up to 9 eV, the mean ε₂, smoothed, has peaks of 11 at 4.6 eV and 11 at 6.7 eV.", "Light of 589 nm lies above the direct gap, so the index there is the real part of a complex one, which we haven't tested and which can change fast with the wavelength. The mean index rises by 0.1978 from 656 to 486 nm, for an Abbe number of 10.0, which doesn't count, since the crystal absorbs at or near those wavelengths.", "Sunlight (AM1.5G) offers 13.7 mA/cm² above the band gap of 2.04 eV, of which a film 500 nm thick on a mirror, with no reflection at its front, absorbs 10.3. With only the radiative loss of a perfect absorber with that gap, a film's efficiency would be 16.5%.", "Spin–orbit coupling, which is left out, narrows the least direct gap by 0.18 eV, and may move the onsets by as much. The absorption at 589 nm could then be much stronger."]}, "run_times": {"this_property": ["HSE06 single point with band energies (8 atoms, 64 k-points, bands at 1 k-point): 21 s on 16 vCPUs (AMD EPYC).", "r²SCAN single point with independent-particle optics, 2 runs (8 atoms, 147 k-points): 16 s (1 k-point for the optics, 23 empty bands) and 5.5 min (39 empty bands) on 4 vCPUs (AMD EPYC).", "Together these used 28 vCPU-minutes."]}}